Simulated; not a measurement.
{"fragment": "CoH(PF3)4", "formula": "CoP4HF12", "covered_by": "N(CH3)2*, 4 in the cell, or 2.7 a nm²", "face": "CoSi₂(111)", "about": "Part of a network of reactions for the thermal atomic layer deposition of CoSi2 on itself. The slab was cut from the crystal at rev-vdW-DF2's lattice (a = 5.349 Å), and is 10.7 Å thick, with its lowest 50% of atoms held and Si outermost. In rev-vdW-DF2 it had the lowest surface energy of 18 endings of 9 low-index faces that aren't polar, each in its smallest cell, at chemical potentials midway between those of the film's equilibria with its two neighbouring solids. In rev-vdW-DF2's tests of this slab with Cl, CO and an adatom, a finer k-mesh than the energies' moved an energy of adsorption by up to 0.02 eV (1.6%), a wider cell (where the site was the same) by 0.01 eV (1.2%), and more held layers by 0.09 eV (7.5%), where the percentages are of those energies' mean size.", "method": "Plane-wave PAW DFT in our DFT code. rev-vdW-DF2 made the structures and vibrations, from starts that learned potentials proposed, and r²SCAN+rVV10, optB88-vdW and RPBE are single points on those structures. optB88-vdW is close kin to rev-vdW-DF2, so their agreement shows little. RPBE has no dispersion, so it binds large fragments too weakly, to the slab and to each other. A star marks what is adsorbed. Energies are electronic, with no zero-point energy unless they say so. PET-MAD ran with D3 dispersion. The slab is Co48Si96, with its lowest 72 atoms held, in a cell of 1.49 nm² by 32.5 Å, with a dipole correction. Its k-mesh is 2×2 shifted for structures and 3×3 shifted for energies, which are extrapolated from a Gaussian smearing of 0.2 eV. Each energy had a search for lower electronic states. rev-vdW-DF2's also tested for a magnet, and the other methods have spin only where it found one. In a bond or a structure the slab's atoms are marked (s) and the layer's (l), and z is from the slab's highest atom under the layer alone. Atoms count as bonded within 1.22 times the sum of their covalent radii plus 0.1 Å, and hollows of different stacking aren't told apart. Wavenumbers are with the slab held still, so by the reduced mass the stretch of a bond to one of its atoms is too low, by up to about half where that atom is much the lighter. The layer is held still too, so the stretch of a heavy atom's bond to one of its light atoms can be several times too low. The layer's copies are spectators, and whatever the equation names is added to them. Every structure has that same count, which stay whole on the slab but are arranged anew, and its energy is taken against the layer alone, as its own search arranged it, which needn't be the lowest way. What is added can squeeze the spectators into the rest of a small cell, which can cost more than on a wide face at this coverage. Only a metal atom that is added, bare or in a complex, may bond to spectators, and not if one of its ligands is their like. Any other bond to one counts as another species, and so as another step. Whether such a layer would form, or last at a process's temperature, isn't tested here.", "the_layer_alone_in_rev-vdW-DF2": {"copies_by_their_bonds": {"N to 1 Co and 1 Si": 4}}, "known_errors": ["Against 9 binding energies of H, O and small molecules on Ru, Rh and Ir, derived from measurements, the mean absolute error was 0.33 eV (29% of the mean size) in rev-vdW-DF2, 0.49 (43%) in r²SCAN+rVV10, 0.33 (29%) in optB88-vdW and 0.29 (25%) in RPBE. In rev-vdW-DF2, all of them were too strong. RPBE's error is mostly that of NH₃ and two alkanes, which it binds too weakly or not at all. In rev-vdW-DF2, 7 differences between them of over 0.2 eV (0.61 on average) were 25% off, and 100% had the right sign. So rev-vdW-DF2 missed our pass mark (0.2 eV and 25%, with differences under 50% off and 85% right in sign). Trends between faces are barely tested. No measured case had a halogen, a precursor or a large ligand, or was on Mo or a compound.", "In all 26 whole reactions that were checked against tabulated enthalpies (of metal halides, carbonyls and RuO₄), all four methods put the way from the gaseous precursor to the film too far uphill, by a mean 1.6 to 1.9 eV a molecule (47% to 57% of the mean size). Their spread doesn't show this error, and how it's shared among the steps is unknown.", "That check is of clean faces. Among spectators only two values were checked, water's binding among O on Ru and CO's barrier to burning among O on Rh (with 0.44 of a layer, against the measured 0.5), and the mean absolute error was 0.18 eV (20% of the mean size) in rev-vdW-DF2, 0.33 (37%) in r²SCAN+rVV10, 0.18 (21%) in optB88-vdW and 0.27 (30%) in RPBE. These are too few for a pass.", "A lower arrangement may exist. A fragment that is no step's reactant has seldom had such a start.", "Of 161 random states and tops on covered faces, a search twice as long from another seed found one lower by over 0.1 eV for 29 (18%), by 1.12 eV at most, and only a higher one for 25. It found one for 1 of the 2 that had none.", "In 14 random cases with no spin in the narrower cells, VASP's r²SCAN+rVV10 gave the saddles' heights over their two ends within 0.008 eV of this program's on average (1.0% of their mean size), and 0.04 eV at worst."], "search": "The learned potential PET-MAD relaxed 56 starts, and then 32 changes to the lowest. The starts brought the free molecule down onto the layer or into a hole in it, or took its poses from the clean face, so a lower form may lie behind a barrier. Another learned potential relaxed the lowest again. DFT relaxed 4 of the proposed structures.", "reaction": "CoH(PF3)4(g) → CoH(PF3)4*", "its_energy_eV": {"covered": {"rev-vdW-DF2": -0.81, "r²SCAN+rVV10": -0.93, "optB88-vdW": -1.16, "RPBE": 0.62, "range": "1.78 eV, 202% of their mean size (0.35 eV without RPBE)", "signs": "differ, but only by RPBE's"}, "clean": {"rev-vdW-DF2": -0.55, "r²SCAN+rVV10": -0.61, "optB88-vdW": -0.75, "RPBE": 0.27}}, "rise_from_the_clean_face_eV": {"rev-vdW-DF2": -0.26, "r²SCAN+rVV10": -0.32, "optB88-vdW": -0.41, "RPBE": 0.35, "range": "0.76 eV, 227% of their mean size (0.15 eV without RPBE)", "signs": "differ, but only by RPBE's"}, "in_rev-vdW-DF2": {"bonded": "it lies clear of the slab", "bonded_on_the_clean_face": "no bond to the slab", "bonds_to_the_slab_Å": "none, and the nearest contact is 3.21 Å", "own_bonds_Å": {"Co1–P3": 2.06, "F2–P3": 1.58, "P3–F4": 1.59, "P3–F5": 1.58, "Co1–P7": 2.08, "F6–P7": 1.57, "P7–F8": 1.57, "P7–F9": 1.58, "Co1–P11": 2.06, "F10–P11": 1.58, "P11–F12": 1.58, "P11–F13": 1.59, "Co1–P15": 2.06, "F14–P15": 1.58, "P15–F16": 1.59, "P15–F17": 1.58, "Co1–H18": 1.52}, "bader_charge_e": -0.2, "bader_charges_e": {"Co1": 0.0, "F2": -0.81, "P3": 2.36, "F4": -0.8, "F5": -0.81, "F6": -0.79, "P7": 2.39, "F8": -0.79, "F9": -0.79, "F10": -0.8, "P11": 2.37, "F12": -0.81, "F13": -0.8, "F14": -0.81, "P15": 2.38, "F16": -0.8, "F17": -0.8}, "work_function_eV": {"the_layer_alone": 3.52, "with_it": 3.88}, "wavenumbers_cm-1": "15 20 24 28 30 34 35 37 38 41 53 57 72 73 79 180 181 182 207 212 215 216 225 227 328 331 333 344 345 346 356 360 385 387 397 488 489 502 507 624 665 790 792 797 802 804 813 826 831 841 847 849 886 1802", "to_the_nearest_spectators_Å": ["F12–H(l) 2.62", "F2–H(l) 2.70", "F5–C(l) 3.13"], "structure_Å": "Co1 0.00 0.00 4.25; F2 2.74 0.86 2.94; P3 2.03 -0.14 3.92; F4 3.05 -0.01 5.13; F5 2.63 -1.47 3.31; F6 0.62 -1.19 7.12; P7 -0.01 0.03 6.33; F8 0.74 1.19 7.09; F9 -1.38 0.10 7.09; F10 -2.54 -1.57 3.25; P11 -1.12 -1.70 3.93; F12 -0.54 -2.83 3.00; F13 -1.56 -2.63 5.14; F14 -0.24 2.85 2.92; P15 -0.92 1.81 3.89; F16 -1.23 2.81 5.08; F17 -2.36 1.82 3.24; H18 -0.02 -0.02 2.74; H(l) -1.64 -5.20 2.81; H(l) 5.41 1.27 3.01; C(l) 2.75 -4.40 2.20"}, "run_times": ["a search for a fragment's layers with the learned potential PET-MAD (234 atoms): 5,157 s on 16 vCPUs (AMD EPYC).", "anneals by molecular dynamics, and relaxations with a learned potential, and not DFT (180 atoms): 103 s on one shared H100.", "relaxations with a learned potential, and not DFT, 2 runs (180 to 198 atoms): 1 to 3 s each on one shared H100.", "rev-vdW-DF2 relaxation of a slab in our DFT code, 8 runs (180 to 198 atoms): 101 to 1,116 s each on 16 vCPUs (AMD EPYC, Intel Xeon).", "rev-vdW-DF2 single point on a slab in our DFT code, with a search for lower electronic states, 3 runs (180 atoms): 67 to 1,001 s each on 16 vCPUs (AMD EPYC).", "a search for a fragment's poses with the learned potential PET-MAD (162 atoms): 2,260 s on 16 vCPUs (Intel Xeon).", "a search for a fragment's poses among spectators with the learned potential PET-MAD (198 atoms): 1,700 s on 16 vCPUs (Intel Xeon).", "r²SCAN+rVV10 single point on a slab in our DFT code, with a search for lower electronic states, 2 runs (180 to 198 atoms): 460 to 1,462 s each on 16 vCPUs (AMD EPYC, Intel Xeon).", "optB88-vdW single point on a slab in our DFT code, with a search for lower electronic states, 2 runs (180 to 198 atoms): 147 to 148 s each on 16 vCPUs (AMD EPYC, Intel Xeon).", "RPBE single point on a slab in our DFT code, with a search for lower electronic states, 2 runs (180 to 198 atoms): 108 to 136 s each on 16 vCPUs (AMD EPYC, Intel Xeon).", "a run of our DFT code that needed more memory (198 atoms): 472 s on 16 vCPUs (Intel Xeon).", "rev-vdW-DF2 single point on a slab in our DFT code, with a search for lower electronic states (198 atoms): 581 s on 32 vCPUs (Intel Xeon).", "rev-vdW-DF2 force constants of an adsorbate by finite differences in our DFT code, 3 runs (198 atoms): 1,210 to 2,639 s each on 16 vCPUs (AMD EPYC, Intel Xeon)."]}